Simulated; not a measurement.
{"formula": "C13H17NO3", "space_group": "P-1", "property": "band gap under pressure", "method": {"name": "r²SCAN+rVV10, from cells of slightly less and more volume with the shape and atoms relaxed, at 0 K", "program": "dft", "known_error": "In our tests of r²SCAN on nine mostly stiff crystals without moments, the gap's dE/d ln V was on average 1.0 eV from the measured one and its dE/dP 7 meV per GPa, though a soft crystal's error per GPa can be many times that."}, "notes": ["Its molecules, chains or layers are only weakly bound to one another, so the modulus, and any slope per GPa, is rough.", "The remaining notes are on the crystal's structure and ground state.", "In a crystal of molecules, the gap in r²SCAN+rVV10 was typically 35 to 45% narrower than by G₀W₀ in our tests."], "caution": "Some of these results are doubtful; see the notes after them.", "values": {"gap_slope_with_pressure_meV_per_GPa": -102, "gap_slope_with_log_volume_eV": 1.22, "least_direct_gap_slope_with_log_volume_eV": 0.94, "hydrostatic_bulk_modulus_GPa": 12.0}, "structure": {"cell": {"a": 5.668, "b": 9.519, "c": 11.425, "alpha": 103.23, "beta": 92.74, "gamma": 104.67}, "sites": [["C", "2i", 0.0269, 0.3483, 0.0474], ["C", "2i", 0.1466, 0.9027, 0.7706], ["C", "2i", 0.1598, 0.846, 0.6481], ["C", "2i", 0.2047, 0.7536, 0.0236], ["C", "2i", 0.2067, 0.8537, 0.1276], ["C", "2i", 0.2326, 0.2786, 0.6499], ["C", "2i", 0.2886, 0.5118, 0.6045], ["C", "2i", 0.3512, 0.0001, 0.8447], ["C", "2i", 0.3823, 0.8848, 0.6008], ["C", "2i", 0.4153, 0.3454, 0.762], ["C", "2i", 0.411, 0.0201, 0.3247], ["C", "2i", 0.4239, 0.9586, 0.202], ["C", "2i", 0.4751, 0.5891, 0.7144], ["H", "2i", 0.0246, 0.1297, 0.1912], ["H", "2i", -0.0012, 0.7706, 0.5903], ["H", "2i", 0.031, 0.8557, 0.1611], ["H", "2i", 0.0464, 0.2798, 0.673], ["H", "2i", 0.1039, 0.5152, 0.628], ["H", "2i", 0.2337, 0.1629, 0.6104], ["H", "2i", 0.237, 0.9916, 0.3614], ["H", "2i", 0.252, 0.5164, 0.8381], ["H", "2i", 0.3325, 0.5671, 0.5316], ["H", "2i", 0.337, 0.0445, 0.9395], ["H", "2i", 0.3385, 0.4082, 0.3075], ["H", "2i", 0.3752, 0.7425, 0.9881], ["H", "2i", 0.3633, 0.2891, 0.8336], ["H", "2i", 0.3961, 0.8394, 0.506], ["H", "2i", 0.3996, 0.6589, 0.2577], ["H", "2i", 0.4383, 0.4421, 0.1164], ["H", "2i", 0.4645, 0.7033, 0.7517], ["O", "2i", 0.01, 0.446, 0.1401], ["O", "2i", 0.2292, 0.331, 0.0134], ["O", "2i", 0.2935, 0.3597, 0.5601], ["N", "2i", 0.4229, 0.505, 0.8089]], "relaxed_in": "r²SCAN+rVV10", "starting_structure": "a measured one from the Crystallography Open Database"}, "ground_state": {"method": "r²SCAN+rVV10", "program": "dft", "energy_above_hull_meV_per_atom": 164, "band_gap_eV": 3.11, "magnetic_order": "none"}, "notes_on_the_results": {"notes": ["With 2% less and more volume (steps of 0.02 in ln V), and the shape and atoms relaxed, the pressure changes by +0.26 and −0.22 GPa, which is a bulk modulus of 12.0 GPa. Each 1% of volume changes a by 0.26%, b by 0.31% and c by 0.49%, and the angles too.", "The r²SCAN+rVV10 gap changes by −26 meV when squeezed and by +23 meV when stretched, so dE/d ln V is 1.22 eV and dE/dP is −102.4 meV per GPa.", "The least direct gap changes by −19 meV when squeezed and by +19 meV when stretched, so its dE/d ln V is 0.94 eV and its dE/dP is −79.0 meV per GPa.", "A slope of under 1 eV in the volume is within the method's error, so even its sign is unsure.", "The remaining notes are on the crystal's structure and ground state.", "Its volume ends 6% smaller than in the measured structure from which it began. The calculation leaves out thermal and zero-point expansion."]}, "run_times": {"this_property": ["r²SCAN+rVV10 relaxation in a fixed cell, 11 runs (68 atoms, 84 k-points): from 30 s (1 step) to 2.9 min (9 steps) on 16 vCPUs (Intel Xeon), summing to 20 min.", "r²SCAN+rVV10 single point with band energies, 3 runs (68 atoms): from 20 s (16 k-points, bands at 51 k-points) to 27 s (20 k-points, bands at 40 k-points) on 16 vCPUs (Intel Xeon), summing to 69 s.", "Together these used 5.7 vCPU-hours."]}}